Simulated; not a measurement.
{"formula": "Y3Te2S", "space_group": "P-3m1", "property": "optical response and colour of a metal", "method": {"name": "r²SCAN+rVV10", "program": "dft", "known_error": "In our tests on 21 metals, its reflectance near 633 nm missed the measured one by 4 percentage points in the median, but by 19 to 28 in copper, TiN and AuAl₂, and in an earlier test by 38 in VN."}, "notes": ["The spectrum is that of independent particles, without local fields or spin–orbit coupling. The free electrons' damping isn't calculated, but taken as 0.1 eV. The transitions between bands are smeared by 0.1 eV, and their lifetimes, which would smooth peaks and dips, are left out.", "A reflectance is a flat surface's at normal incidence, and the colour is that of its mirror reflection in daylight. They and ε are means over polarisations. The film is free-standing and has that mean ε, and the sunlight is AM1.5G. The sphere is far smaller than the wavelength, and a value for a range is a mean over photon energy. The dip is the lowest clear local minimum from 390 to 750 nm, and its place is only rough.", "The lowest plasmon is taken as the first energy at which ε₁ rises through zero with an ε₂ under 2, or under 5 if that zero is sharp. The strongest peak of energy loss can lie far higher. Over 8 eV ε₁ often grazes zero, so the plasmon can be many eV wide, and another zero could have counted. Its energy hasn't been tested against measurement."], "values": {"unscreened_plasma_energy_of_free_electrons_eV": 3.93, "least_unscreened_plasma_energy_over_polarisations_eV": 3.54, "polarisation_of_plasmon_and_onset": "across c", "lowest_plasmon_eV": 16.41, "interband_onset_eV": null, "reflectance_percent": {"450 nm": 18, "550 nm": 29, "633 nm": 47, "650 nm": 50}, "permittivity_at_633_nm": {"ε1": -2.1, "ε2": 4.8}, "dip_in_reflectance": {"wavelength_nm": 430, "reflectance_percent": 17}, "interband_ε2": {"0.5 eV": 50, "0.75 eV": 33, "1 eV": 19, "1.25 eV": 11, "1.5 eV": 7.3, "2 eV": 4.4, "3 eV": 3.3, "5 eV": 7.5}, "plasmonic_quality_−ε1/ε2_at_633_nm": 0.44, "colour_CIELAB": {"L*": 63, "a*": 11, "b*": 22, "C*": 24}, "sunlight_absorbed_by_an_opaque_piece_percent": 47, "daylight_through_a_10_nm_film_percent": 64, "width_of_hyperbolic_range_eV": 0.0, "absorption_of_a_small_sphere_in_water_um2_per_um3": {"400 to 700 nm": 31, "700 to 1350 nm": 11}, "mean_interband_ε2_from_800_to_2500_nm": 22}, "structure": {"cell": {"a": 4.138, "c": 10.568}, "sites": [["Y", "1a", 0, 0, 0], ["Y", "2d", "1/3", "2/3", 0.3683], ["Te", "2d", "1/3", "2/3", 0.8193], ["S", "1b", 0, 0, 0.5]], "relaxed_in": "r²SCAN+rVV10", "starting_structure": "a calculated one from the Open Quantum Materials Database"}, "ground_state": {"method": "r²SCAN+rVV10", "program": "dft", "energy_above_hull_meV_per_atom": 70, "magnetic_order": "none"}, "notes_on_the_results": {"notes": ["The free electrons' plasma energy is 3.93 eV (4.1 across c and 3.5 along c). The plasmon is given for light polarised across c, where the crystal conducts best. That polarisation's ε₁ first rises through zero at 2.34 eV, but with an ε₂ of 3.3 that is too damped to count as a plasmon. With such a loss a zero counts only if its width is under a fifth of its energy, and this one's width is 1.37 eV. The lowest zero that is sharp, or has little loss, is the plasmon at 16.41 eV.", "Up to 8 eV, the mean ε₂ of the transitions between bands has a local peak of 9.0 at 5.5 eV. For light polarised across c, the ε₂ of the transitions between bands is already over 1 at 0.3 eV, the lowest energy that is looked at, so no onset is given. A clear window, in which it stays under 1 just above the plasmon, is looked for only where the plasmon lies under 5 eV.", "At 633 nm, by axis, ε is −3.3 + 3.6i across c and 0.29 + 7.1i along c. Depending on the polarisation, it reflects 53% across c and 36% along c, a contrast of 18 points by the unrounded values.", "Between 0.5 and 5 eV, a small sphere of it in water absorbs with its most prominent peak at 2.00 eV, where its cross-section for each volume is 47 μm² per μm³ and ε is −2.8 + 3.5i for the polarisation that absorbs most. The sphere's plasmon needs ε₁ near −3.5 and a small ε₂.", "From 6.59 eV to 7.12 eV, ε₁ is negative for one polarisation and positive for another, and that is the widest of several such stretches. But to count as hyperbolic it has to be larger in size than ε₂ in both, and no such range is 0.05 eV wide. Within that stretch it comes nearest at 6.90 eV, where ε is 0.45 + 6.7i across c and −0.48 + 7.4i along c."]}, "run_times": {"this_property": ["r²SCAN+rVV10 single point with independent-particle optics (6 atoms, 432 k-points, 96 bands, k·p interpolation between the k-points): 1.7 min on 4 vCPUs (Intel Xeon)."]}}